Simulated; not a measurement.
{"formula": "Cu2C5NH4SCl", "space_group": "Pc", "property": "band gap under pressure", "method": {"name": "r²SCAN, from cells of slightly less and more volume with the shape and atoms relaxed, at 0 K", "program": "dft", "known_error": "In our tests of r²SCAN on nine mostly stiff crystals without moments, the gap's dE/d ln V was on average 1.0 eV from the measured one and its dE/dP 7 meV per GPa, though a soft crystal's error per GPa can be many times that."}, "notes": ["The remaining notes are on the crystal's structure and ground state.", "r²SCAN binds monovalent Cu in halides too weakly against divalent Cu and the metal, by 0.3 to 0.5 eV for each Cu atom in our tests against measurement. So it makes the real CuCl, CuBr and CuI unstable, and halides with less Cu too stable.", "r²SCAN puts Cu's and Ag's filled d levels too high, so such a compound's gap is typically 0.6 to 1.1 eV too narrow, and can close."], "caution": "Some of these results are doubtful; see the notes after them.", "structure": {"cell": {"a": 3.882, "b": 7.864, "c": 11.383, "beta": 93.38}, "sites": [["N", "2a", 0, 0.2399, 0], ["H", "2a", 0.1807, 0.3729, 0.3918], ["H", "2a", 0.217, 0.3178, 0.8479], ["H", "2a", 0.7166, 0.4919, 0.2127], ["H", "2a", 0.7776, 0.1915, 0.1576], ["Cu", "2a", 0.0265, 0.0065, 0.468], ["Cu", "2a", 0.4407, 0.1248, 0.6734], ["C", "2a", 0.0864, 0.466, 0.4523], ["C", "2a", 0.1075, 0.3621, 0.9281], ["C", "2a", 0.83, 0.4592, 0.131], ["C", "2a", 0.8628, 0.2908, 0.1001], ["C", "2a", 0.9465, 0.4146, 0.5568], ["S", "2a", 0.9274, 0.199, 0.6001], ["Cl", "2a", 0.4499, 0.0492, 0.3305]], "relaxed_in": "r²SCAN", "starting_structure": "a measured one from the Crystallography Open Database"}, "values": {"gap_slope_with_pressure_meV_per_GPa": 8.2, "gap_slope_with_log_volume_eV": -0.19, "least_direct_gap_slope_with_log_volume_eV": 0.55, "hydrostatic_bulk_modulus_GPa": 22.6}, "ground_state": {"method": "r²SCAN", "program": "dft", "energy_above_hull_meV_per_atom": 238, "band_gap_eV": 1.6, "magnetic_order": "none"}, "notes_on_the_results": {"notes": ["With 2% less and more volume (steps of 0.02 in ln V), and the shape and atoms relaxed, the pressure changes by +0.49 and −0.42 GPa, which is a bulk modulus of 22.6 GPa. Each 1% of volume changes a by 0.30%, b by 0.10% and c by 0.57%, and the angles too.", "The r²SCAN gap changes by +4 meV when squeezed and by −3 meV when stretched, so dE/d ln V is −0.19 eV and dE/dP is 8.2 meV per GPa.", "The least direct gap changes by −13 meV when squeezed and by +9 meV when stretched, so its dE/d ln V is 0.55 eV and its dE/dP is −24.5 meV per GPa.", "A slope of under 1 eV in the volume is within the method's error, so even its sign is unsure."]}, "run_times": {"this_property": ["r²SCAN relaxation in a fixed cell, 9 runs (28 atoms, 120 k-points): from 31 s (2 steps) to 60 s (7 steps) on 16 vCPUs (AMD EPYC), summing to 6.7 min.", "r²SCAN single point with band energies, 3 runs (28 atoms, 24 k-points, bands at 50 k-points): 14 to 17 s each on 16 vCPUs (AMD EPYC), summing to 45 s.", "Together these used 2.0 vCPU-hours."]}}